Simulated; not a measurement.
{"material": "monolayer α-In₂Se₃ (tetrahedral In down) on Cd(0001)", "family": "contacts to monolayer semiconductors", "design": {"channel": "tetra-down-In2Se3", "contact": "Cd", "face": null}, "system": "monolayer α-In₂Se₃ (tetrahedral In down) on Cd(0001)", "channel": "α-In₂Se₃ (tetrahedral In down)", "contact": "Cd", "contact_structure": "hcp", "contact_face": "(0001)", "method": "One unstrained sheet on a slab of the contact, relaxed in r²SCAN+rVV10 by our DFT code, with 0.1 eV of Gaussian smearing, from a structure that the learned potential PET-MAD had chosen and relaxed. The free sheet's HSE06 band edges, with spin–orbit shifts from r²SCAN in VASP, are placed by the electrostatic potential at the sheet's innermost atoms. The values are the cells' weighted mean.", "check_against_measurements": {"summary": "Against published spectra of 18 monolayers on clean conductors (such as those of Bruix et al.), hole barriers were 0.20 eV off (root mean square, and 0.64 at worst), and the change from one channel to another 0.13 eV off, while three monolayer transistors' electron barriers (Xing et al. and Liu et al.) were 0.16 to 0.63 eV under the calculated ones. The change from one contact to another is much less sure: in those spectra it was 0.23 eV off, no better than predicting no change (0.20), and in devices, mostly of thicker flakes that were calculated as one sheet, it was 0.34 eV off against 0.42, a gain that rests on one laboratory's series, with only 5 of 14 large calculated changes measured at half their size or more. One more measured contact gave no result, as its relaxation didn't settle. A later comparison, with one spectrum each of MoSSe, WSSe, PtTe₂, phosphorene, arsenene and PbI₂ (such as that of Sakano et al.), was worse: their hole barriers were 0.38 eV off (0.73 for phosphorene), and a change of channel 0.41 eV, against 0.73 for predicting none. Beyond those, only the dichalcogenides of Mo and W, PtSe₂, InSe and GaSe were compared. The other properties, the metallic compounds and most of the other contacts weren't.", "properties": {"electron barrier": {"bar": "missed, with an error of 0.23 eV in a change of contact in spectra, against 0.20 for predicting no change, though it met the bar in devices and, over all the spectra, for a change of channel", "least_change_taken_as_resolved": "0.45 eV"}, "hole barrier": {"bar": "missed, with an error of 0.23 eV in a change of contact in spectra, against 0.20 for predicting no change, though it met the bar in devices and, over all the spectra, for a change of channel", "least_change_taken_as_resolved": "0.45 eV"}}, "failed": {"a barrier's change between two contacts, against spectra": "an error in a change of 0.23 eV, against a bar of 0.40 and 0.20 for predicting no change, though it beat that against devices"}}, "limits": "This is an ideal, clean and static contact to an undoped sheet, unlike a metal that is evaporated straight onto one. The free sheet's edges are moved rigidly, which leaves out the contact's screening of the gap and the mixing of their states. Barriers read from transistors can be far lower. Only pure Fe, Co and Ni have spin, and no charge density wave is looked for, though a contact's free top layer can relax into one. The sheet can shift one thin slab's work function by up to about 0.3 eV.", "notes": ["its edges are moved with the potential at its middle, so once carriers enter a band that lies on one side, the barriers can be off by about 0.3 eV"], "definitions": "The electron barrier is the sheet's conduction edge less the Fermi level, and the hole barrier the Fermi level less its valence edge. The spacing is between the two facing planes of atoms. The work of separation parts the two without letting either relax.", "free_sheet": {"structure": "α", "lattice_A": [4.028, 4.028], "ionisation_energy_eV": 5.498, "electron_affinity_eV": 3.96}, "values": {"electron_barrier_eV": 0.085, "hole_barrier_eV": 1.453, "work_function_of_slab_underside_eV": 3.904, "vacuum_level_change_on_adding_sheet_eV": 1.519, "rigid_work_of_separation_J_per_m2": 0.36, "spacing_between_outer_planes_A": 3.331}, "cells": [{"contact_thickness": "4 planes", "contact_strains": [0.0029, 0.0029], "area_A2": 98.35, "weight": 0.5, "values": {"electron_barrier_eV": 0.083, "hole_barrier_eV": 1.455, "work_function_of_slab_underside_eV": 3.933, "vacuum_level_change_on_adding_sheet_eV": 1.491, "rigid_work_of_separation_J_per_m2": 0.344, "spacing_between_outer_planes_A": 3.334}, "largest_force_eV_per_A": 0.018, "structure_from_learned_potential": {"cell_A": [[-2.014, 10.465, 0.0], [-8.056, -6.976, 0.0], [0.0, 0.0, 32.716]], "symbols": ["Se", "In", "Se", "In", "Se", "Se", "In", "Se", "In", "Se", "Se", "In", "Se", "In", "Se", "Se", "In", "Se", "In", "Se", "Se", "In", "Se", "In", "Se", "Se", "In", "Se", "In", "Se", "Se", "In", "Se", "In", "Se", "Cd", "Cd", "Cd", "Cd", "Cd", "Cd", "Cd", "Cd", "Cd", "Cd", "Cd", "Cd", "Cd", "Cd", "Cd", "Cd", "Cd", "Cd", "Cd", "Cd", "Cd", "Cd", "Cd", "Cd", "Cd", "Cd", "Cd", "Cd", "Cd", "Cd", "Cd", "Cd", "Cd", "Cd", "Cd", "Cd", "Cd", "Cd", "Cd", "Cd", "Cd", "Cd", "Cd", "Cd", "Cd", "Cd", "Cd", "Cd", "Cd", "Cd", "Cd", "Cd"], "positions_A": [[-10.053, -3.29, 18.928], [-10.054, -0.964, 20.2], [-10.046, -0.957, 22.704], [-8.036, -2.13, 24.414], [-10.049, -3.291, 25.714], [-12.065, 0.203, 18.934], [-12.075, 2.519, 20.21], [-12.059, 2.531, 22.713], [-10.049, 1.358, 24.422], [-12.064, 0.194, 25.715], [-8.044, 0.203, 18.93], [-8.031, 2.52, 20.206], [-8.034, 2.531, 22.71], [-6.023, 1.36, 24.416], [-8.034, 0.194, 25.715], [-10.053, 3.68, 18.955], [-10.056, 6.017, 20.2], [-10.046, 6.017, 22.704], [-8.034, 4.848, 24.417], [-10.048, 3.685, 25.716], [-4.006, 0.198, 18.934], [-4.012, 2.523, 20.198], [-4.005, 2.53, 22.702], [-1.994, 1.36, 24.42], [-4.009, 0.196, 25.714], [-6.026, 3.684, 18.926], [-6.034, 6.012, 20.192], [-6.018, 6.02, 22.697], [-4.008, 4.847, 24.414], [-6.02, 3.685, 25.714], [-8.042, 7.173, 18.921], [-8.043, 9.497, 20.196], [-8.033, 9.508, 22.699], [-6.021, 8.336, 24.415], [-8.034, 7.174, 25.712], [0.001, 0.003, 15.683], [-1.234, 2.683, 15.613], [-2.939, 0.271, 15.634], [-4.643, -2.143, 15.558], [-6.349, -4.563, 15.605], [-2.478, 5.372, 15.561], [-4.18, 2.95, 15.532], [-5.89, 0.536, 15.551], [-7.589, -1.879, 15.534], [-3.716, 8.055, 15.645], [-5.423, 5.636, 15.543], [-7.13, 3.218, 15.617], [-8.834, 0.808, 15.633], [-1.549, -0.716, 12.687], [-2.788, 1.968, 12.687], [-4.493, -0.447, 12.687], [-6.197, -2.862, 12.687], [-7.901, -5.277, 12.687], [-4.028, 4.651, 12.687], [-5.732, 2.236, 12.687], [-7.436, -0.179, 12.687], [-1.084, 4.383, 12.687], [-5.267, 7.334, 12.687], [-6.971, 4.919, 12.687], [-8.675, 2.504, 12.687], [-2.324, 7.066, 12.687], [0.0, 0.0, 9.875], [-1.239, 2.683, 9.875], [-2.943, 0.268, 9.875], [-4.648, -2.147, 9.875], [-6.352, -4.562, 9.875], [-2.479, 5.366, 9.875], [-4.183, 2.952, 9.875], [-5.887, 0.537, 9.875], [-7.591, -1.878, 9.875], [-3.718, 8.05, 9.875], [-5.422, 5.635, 9.875], [-7.126, 3.22, 9.875], [-8.83, 0.805, 9.875], [-1.549, -0.716, 7.0], [-2.788, 1.968, 7.0], [-4.493, -0.447, 7.0], [-6.197, -2.862, 7.0], [-7.901, -5.277, 7.0], [-4.028, 4.651, 7.0], [-5.732, 2.236, 7.0], [-7.436, -0.179, 7.0], [-1.084, 4.383, 7.0], [-5.267, 7.334, 7.0], [-6.971, 4.919, 7.0], [-8.675, 2.504, 7.0], [-2.324, 7.066, 7.0]]}, "structure_after_dft": {"cell_A": [[-2.014, 10.465, 0.0], [-8.056, -6.976, 0.0], [0.0, 0.0, 32.716]], "symbols": ["Se", "In", "Se", "In", "Se", "Se", "In", "Se", "In", "Se", "Se", "In", "Se", "In", "Se", "Se", "In", "Se", "In", "Se", "Se", "In", "Se", "In", "Se", "Se", "In", "Se", "In", "Se", "Se", "In", "Se", "In", "Se", "Cd", "Cd", "Cd", "Cd", "Cd", "Cd", "Cd", "Cd", "Cd", "Cd", "Cd", "Cd", "Cd", "Cd", "Cd", "Cd", "Cd", "Cd", "Cd", "Cd", "Cd", "Cd", "Cd", "Cd", "Cd", "Cd", "Cd", "Cd", "Cd", "Cd", "Cd", "Cd", "Cd", "Cd", "Cd", "Cd", "Cd", "Cd", "Cd", "Cd", "Cd", "Cd", "Cd", "Cd", "Cd", "Cd", "Cd", "Cd", "Cd", "Cd", "Cd", "Cd"], "positions_A": [[-10.045, -3.281, 18.924], [-10.048, -0.955, 20.186], [-10.047, -0.957, 22.696], [-8.031, -2.126, 24.371], [-10.044, -3.281, 25.694], [-12.062, 0.212, 18.933], [-12.072, 2.525, 20.204], [-12.056, 2.53, 22.712], [-10.046, 1.363, 24.397], [-12.065, 0.198, 25.695], [-8.04, 0.212, 18.929], [-8.02, 2.526, 20.2], [-8.034, 2.529, 22.709], [-6.019, 1.368, 24.377], [-8.027, 0.196, 25.692], [-10.048, 3.69, 18.966], [-10.048, 6.035, 20.193], [-10.046, 6.014, 22.702], [-8.028, 4.855, 24.384], [-10.043, 3.694, 25.7], [-3.995, 0.208, 18.927], [-4.002, 2.534, 20.184], [-4.003, 2.528, 22.695], [-1.992, 1.367, 24.393], [-4.011, 0.202, 25.693], [-6.022, 3.687, 18.923], [-6.028, 6.015, 20.175], [-6.017, 6.017, 22.687], [-4.003, 4.852, 24.375], [-6.014, 3.692, 25.694], [-8.038, 7.176, 18.916], [-8.031, 9.504, 20.17], [-8.032, 9.506, 22.682], [-6.016, 8.344, 24.373], [-8.029, 7.184, 25.687], [0.002, 0.003, 15.81], [-1.236, 2.681, 15.598], [-2.94, 0.273, 15.644], [-4.643, -2.141, 15.534], [-6.35, -4.563, 15.591], [-2.478, 5.37, 15.535], [-4.181, 2.954, 15.52], [-5.889, 0.54, 15.526], [-7.591, -1.878, 15.519], [-3.717, 8.054, 15.684], [-5.421, 5.639, 15.522], [-7.129, 3.22, 15.614], [-8.834, 0.808, 15.66], [-1.549, -0.716, 12.704], [-2.788, 1.968, 12.704], [-4.493, -0.447, 12.704], [-6.197, -2.862, 12.704], [-7.901, -5.277, 12.704], [-4.028, 4.651, 12.704], [-5.732, 2.236, 12.704], [-7.436, -0.179, 12.704], [-1.084, 4.383, 12.704], [-5.267, 7.334, 12.704], [-6.971, 4.919, 12.704], [-8.675, 2.504, 12.704], [-2.324, 7.066, 12.704], [0.0, 0.0, 9.88], [-1.239, 2.683, 9.88], [-2.943, 0.268, 9.88], [-4.648, -2.147, 9.88], [-6.352, -4.562, 9.88], [-2.479, 5.366, 9.88], [-4.183, 2.952, 9.88], [-5.887, 0.537, 9.88], [-7.591, -1.878, 9.88], [-3.718, 8.05, 9.88], [-5.422, 5.635, 9.88], [-7.126, 3.22, 9.88], [-8.83, 0.805, 9.88], [-1.549, -0.716, 7.035], [-2.788, 1.968, 7.035], [-4.493, -0.447, 7.035], [-6.197, -2.862, 7.035], [-7.901, -5.277, 7.035], [-4.028, 4.651, 7.035], [-5.732, 2.236, 7.035], [-7.436, -0.179, 7.035], [-1.084, 4.383, 7.035], [-5.267, 7.334, 7.035], [-6.971, 4.919, 7.035], [-8.675, 2.504, 7.035], [-2.324, 7.066, 7.035]]}}, {"contact_thickness": "5 planes", "contact_strains": [0.0029, 0.0029], "area_A2": 98.35, "weight": 0.5, "values": {"electron_barrier_eV": 0.087, "hole_barrier_eV": 1.451, "work_function_of_slab_underside_eV": 3.875, "vacuum_level_change_on_adding_sheet_eV": 1.548, "rigid_work_of_separation_J_per_m2": 0.376, "spacing_between_outer_planes_A": 3.328}, "largest_force_eV_per_A": 0.03, "structure_from_learned_potential": {"cell_A": [[-2.014, 10.465, 0.0], [-8.056, -6.976, 0.0], [0.0, 0.0, 35.557]], "symbols": ["Se", "In", "Se", "In", "Se", "Se", "In", "Se", "In", "Se", "Se", "In", "Se", "In", "Se", "Se", "In", "Se", "In", "Se", "Se", "In", "Se", "In", "Se", "Se", "In", "Se", "In", "Se", "Se", "In", "Se", "In", "Se", "Cd", "Cd", "Cd", "Cd", "Cd", "Cd", "Cd", "Cd", "Cd", "Cd", "Cd", "Cd", "Cd", "Cd", "Cd", "Cd", "Cd", "Cd", "Cd", "Cd", "Cd", "Cd", "Cd", "Cd", "Cd", "Cd", "Cd", "Cd", "Cd", "Cd", "Cd", "Cd", "Cd", "Cd", "Cd", "Cd", "Cd", "Cd", "Cd", "Cd", "Cd", "Cd", "Cd", "Cd", "Cd", "Cd", "Cd", "Cd", "Cd", "Cd", "Cd", "Cd", "Cd", "Cd", "Cd", "Cd", "Cd", "Cd", "Cd", "Cd", "Cd", "Cd", "Cd", "Cd", "Cd"], "positions_A": [[-7.719, 5.026, 21.784], [-7.709, 7.339, 23.065], [-7.708, 7.355, 25.563], [-5.695, 6.184, 27.255], [-7.706, 5.017, 28.552], [-9.727, 8.51, 21.821], [-9.735, 10.844, 23.063], [-9.719, 10.84, 25.561], [-7.707, 9.672, 27.268], [-9.724, 8.508, 28.557], [-5.705, 8.505, 21.788], [-5.705, 10.833, 23.051], [-5.693, 10.842, 25.551], [-3.68, 9.672, 27.252], [-5.69, 8.507, 28.554], [-7.718, 11.989, 21.787], [-7.718, 14.322, 23.045], [-7.707, 14.329, 25.546], [-5.692, 13.16, 27.253], [-7.706, 12.0, 28.553], [-1.67, 8.507, 21.78], [-1.679, 10.837, 23.046], [-1.664, 10.842, 25.548], [0.347, 9.669, 27.256], [-1.668, 8.51, 28.552], [-3.691, 11.994, 21.778], [-3.7, 14.312, 23.054], [-3.676, 14.33, 25.554], [-1.667, 13.158, 27.262], [-3.682, 11.994, 28.552], [-5.699, 15.483, 21.773], [-5.699, 17.802, 23.048], [-5.693, 17.818, 25.546], [-3.682, 16.649, 27.259], [-5.696, 15.484, 28.55], [0.002, 0.004, 18.385], [-1.237, 2.689, 18.49], [-2.949, 0.27, 18.416], [-4.653, -2.144, 18.535], [-6.353, -4.557, 18.519], [-2.474, 5.369, 18.491], [-4.181, 2.955, 18.389], [-5.89, 0.537, 18.529], [-7.59, -1.876, 18.591], [-3.719, 8.05, 18.4], [-5.426, 5.639, 18.406], [-7.125, 3.219, 18.413], [-8.828, 0.803, 18.521], [-1.549, -0.716, 15.556], [-2.788, 1.968, 15.556], [-4.493, -0.447, 15.556], [-6.197, -2.862, 15.556], [-7.901, -5.277, 15.556], [-4.028, 4.651, 15.556], [-5.732, 2.236, 15.556], [-7.436, -0.179, 15.556], [-1.084, 4.383, 15.556], [-5.267, 7.334, 15.556], [-6.971, 4.919, 15.556], [-8.675, 2.504, 15.556], [-2.324, 7.066, 15.556], [0.0, 0.0, 12.717], [-1.239, 2.683, 12.717], [-2.943, 0.268, 12.717], [-4.648, -2.147, 12.717], [-6.352, -4.562, 12.717], [-2.479, 5.366, 12.717], [-4.183, 2.952, 12.717], [-5.887, 0.537, 12.717], [-7.591, -1.878, 12.717], [-3.718, 8.05, 12.717], [-5.422, 5.635, 12.717], [-7.126, 3.22, 12.717], [-8.83, 0.805, 12.717], [-1.549, -0.716, 9.893], [-2.788, 1.968, 9.893], [-4.493, -0.447, 9.893], [-6.197, -2.862, 9.893], [-7.901, -5.277, 9.893], [-4.028, 4.651, 9.893], [-5.732, 2.236, 9.893], [-7.436, -0.179, 9.893], [-1.084, 4.383, 9.893], [-5.267, 7.334, 9.893], [-6.971, 4.919, 9.893], [-8.675, 2.504, 9.893], [-2.324, 7.066, 9.893], [0.0, 0.0, 7.0], [-1.239, 2.683, 7.0], [-2.943, 0.268, 7.0], [-4.648, -2.147, 7.0], [-6.352, -4.562, 7.0], [-2.479, 5.366, 7.0], [-4.183, 2.952, 7.0], [-5.887, 0.537, 7.0], [-7.591, -1.878, 7.0], [-3.718, 8.05, 7.0], [-5.422, 5.635, 7.0], [-7.126, 3.22, 7.0], [-8.83, 0.805, 7.0]]}, "structure_after_dft": {"cell_A": [[-2.014, 10.465, 0.0], [-8.056, -6.976, 0.0], [0.0, 0.0, 35.557]], "symbols": ["Se", "In", "Se", "In", "Se", "Se", "In", "Se", "In", "Se", "Se", "In", "Se", "In", "Se", "Se", "In", "Se", "In", "Se", "Se", "In", "Se", "In", "Se", "Se", "In", "Se", "In", "Se", "Se", "In", "Se", "In", "Se", "Cd", "Cd", "Cd", "Cd", "Cd", "Cd", "Cd", "Cd", "Cd", "Cd", "Cd", "Cd", "Cd", "Cd", "Cd", "Cd", "Cd", "Cd", "Cd", "Cd", "Cd", "Cd", "Cd", "Cd", "Cd", "Cd", "Cd", "Cd", "Cd", "Cd", "Cd", "Cd", "Cd", "Cd", "Cd", "Cd", "Cd", "Cd", "Cd", "Cd", "Cd", "Cd", "Cd", "Cd", "Cd", "Cd", "Cd", "Cd", "Cd", "Cd", "Cd", "Cd", "Cd", "Cd", "Cd", "Cd", "Cd", "Cd", "Cd", "Cd", "Cd", "Cd", "Cd", "Cd", "Cd"], "positions_A": [[-7.713, 5.036, 21.766], [-7.696, 7.346, 23.052], [-7.709, 7.354, 25.563], [-5.691, 6.192, 27.226], [-7.698, 5.022, 28.545], [-9.719, 8.516, 21.811], [-9.721, 10.854, 23.05], [-9.718, 10.836, 25.56], [-7.701, 9.679, 27.251], [-9.72, 8.517, 28.557], [-5.697, 8.51, 21.774], [-5.694, 10.839, 23.033], [-5.692, 10.839, 25.546], [-3.675, 9.68, 27.227], [-5.683, 8.514, 28.549], [-7.71, 11.993, 21.768], [-7.706, 14.331, 23.016], [-7.706, 14.328, 25.53], [-5.687, 13.168, 27.223], [-7.701, 12.012, 28.544], [-1.658, 8.514, 21.767], [-1.667, 10.844, 23.03], [-1.664, 10.842, 25.544], [0.351, 9.676, 27.225], [-1.663, 8.521, 28.547], [-3.681, 12.005, 21.766], [-3.692, 14.319, 23.044], [-3.673, 14.33, 25.556], [-1.662, 13.164, 27.249], [-3.68, 12.002, 28.548], [-5.683, 15.493, 21.759], [-5.686, 17.812, 23.03], [-5.691, 17.817, 25.543], [-3.679, 16.658, 27.244], [-5.696, 15.491, 28.542], [0.004, 0.008, 18.379], [-1.233, 2.694, 18.452], [-2.941, 0.276, 18.38], [-4.645, -2.139, 18.512], [-6.349, -4.553, 18.482], [-2.472, 5.376, 18.451], [-4.177, 2.96, 18.373], [-5.882, 0.542, 18.502], [-7.587, -1.871, 18.66], [-3.714, 8.057, 18.379], [-5.421, 5.644, 18.378], [-7.122, 3.224, 18.373], [-8.824, 0.81, 18.469], [-1.549, -0.716, 15.536], [-2.788, 1.968, 15.536], [-4.493, -0.447, 15.536], [-6.197, -2.862, 15.536], [-7.901, -5.277, 15.536], [-4.028, 4.651, 15.536], [-5.732, 2.236, 15.536], [-7.436, -0.179, 15.536], [-1.084, 4.383, 15.536], [-5.267, 7.334, 15.536], [-6.971, 4.919, 15.536], [-8.675, 2.504, 15.536], [-2.324, 7.066, 15.536], [0.0, 0.0, 12.714], [-1.239, 2.683, 12.714], [-2.943, 0.268, 12.714], [-4.648, -2.147, 12.714], [-6.352, -4.562, 12.714], [-2.479, 5.366, 12.714], [-4.183, 2.952, 12.714], [-5.887, 0.537, 12.714], [-7.591, -1.878, 12.714], [-3.718, 8.05, 12.714], [-5.422, 5.635, 12.714], [-7.126, 3.22, 12.714], [-8.83, 0.805, 12.714], [-1.549, -0.716, 9.919], [-2.788, 1.968, 9.919], [-4.493, -0.447, 9.919], [-6.197, -2.862, 9.919], [-7.901, -5.277, 9.919], [-4.028, 4.651, 9.919], [-5.732, 2.236, 9.919], [-7.436, -0.179, 9.919], [-1.084, 4.383, 9.919], [-5.267, 7.334, 9.919], [-6.971, 4.919, 9.919], [-8.675, 2.504, 9.919], [-2.324, 7.066, 9.919], [0.0, 0.0, 7.083], [-1.239, 2.683, 7.083], [-2.943, 0.268, 7.083], [-4.648, -2.147, 7.083], [-6.352, -4.562, 7.083], [-2.479, 5.366, 7.083], [-4.183, 2.952, 7.083], [-5.887, 0.537, 7.083], [-7.591, -1.878, 7.083], [-3.718, 8.05, 7.083], [-5.422, 5.635, 7.083], [-7.126, 3.22, 7.083], [-8.83, 0.805, 7.083]]}}], "notes_on_the_results": {"notes": ["the sheet is polar, so its ionisation energy and affinity are those of the side that faces the contact; on the free sheet's far side the vacuum level differs from that side's by +1.36 eV, in r²SCAN", "in the slab's own method the sheet's conduction edge lies at −0.08 eV from the Fermi level, so with 0.1 eV of smearing electrons enter that band and hold the Fermi level there; the electron barrier uses HSE06's edge with its spin–orbit shift, which lies at +0.17 eV from that one"]}, "run_times": ["starting structure from the learned potential PET-MAD, 2 runs (87 to 100 atoms): 32 to 40 s each on 16 vCPUs (AMD EPYC).", "r²SCAN+rVV10 relaxation in our DFT code (87 atoms): 2,225 s on 16 vCPUs (Intel Xeon).", "r²SCAN+rVV10 single point in our DFT code, 2 runs (87 to 100 atoms): 222 to 326 s each on 60 vCPUs (AMD EPYC, Intel Xeon).", "r²SCAN+rVV10 single points on the whole and its two parts in our DFT code (87 atoms): 387 s on 16 vCPUs (AMD EPYC).", "r²SCAN+rVV10 relaxation in our DFT code (100 atoms): 300 s on 60 vCPUs (AMD EPYC).", "r²SCAN+rVV10 single points on the whole and its two parts in our DFT code (100 atoms): 234 s on 60 vCPUs (Intel Xeon)."]}